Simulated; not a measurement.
{"formula": "K2ScNpS4", "space_group": "P2/m", "property": "Bader charges", "method": {"name": "r²SCAN+rVV10, with Bader's analysis of the density", "program": "our DFT code", "known_error": "In our tests on over 100 crystals, our DFT code's and VASP's mean charges of an element differed by 0.01 e in the median, and by about 0.3 e at most, in perchlorates, where our DFT code's match a calculation with all the electrons."}, "notes": ["A Bader charge is not an oxidation state: in a salt it's usually smaller, and in an alloy it also counts how the atoms share the space.", "Our own script averages the atoms' charges, and gives any maximum of the density on a bond between two like atoms of a non-metal or metalloid to those atoms.", "The values leave out spin–orbit coupling.", "The remaining notes are on the crystal's structure and ground state.", "A partly filled 5f shell has several states in r²SCAN, and a calculation can end in one that is up to 0.1 eV per atom above the lowest, with another gap and another ranking of the magnetic orders.", "The ground state's moments on neptunium are the spins alone, without the orbital moments that spin–orbit coupling brings. The real moments on neptunium, and their order, may be quite different, or they may vanish.", "r²SCAN puts the filled 5f levels of neptunium too high and the empty ones too low, so the real gap may be much wider than r²SCAN's.", "With spin–orbit coupling a gap in r²SCAN+rVV10 is usually too narrow, so it needn't be nearer the real one than the gap without.", "r²SCAN+rVV10 can choose the wrong magnetic order, or give one to a crystal that really has none."], "caution": "The crystal's structure or ground state is in some doubt; see the notes after the results.", "structure": {"cell": {"a": 6.904, "b": 3.98, "c": 7.591, "beta": 107.53}, "sites": [["K", "1a", 0, 0, 0], ["K", "1e", 0.5, 0.5, 0], ["Sc", "1f", 0, 0.5, 0.5], ["Np", "1g", 0.5, 0, 0.5], ["S", "2m", 0.2172, 0, 0.6969], ["S", "2n", 0.2479, 0.5, 0.2965]], "relaxed_in": "r²SCAN+rVV10", "starting_structure": "a calculated one from the Alexandria database"}, "values": {"mean_charges_e": {"K": 0.8, "Sc": 1.89, "Np": 1.87, "S": -1.34}, "mean_basin_volumes_Å3": {"K": 20.6, "Sc": 10.7, "Np": 20.7, "S": 31.6}}, "ground_state": {"method": "r²SCAN+rVV10", "program": "our DFT code", "energy_above_hull_meV_per_atom": 22, "magnetic_order": "ferromagnetic", "kind_of_order_is_decided_in_this_method": false}, "notes_on_the_results": {"notes": ["The remaining notes are on the crystal's structure and ground state.", "The magnetic order is undecided, since the lowest states are too close to rank with confidence.", "The gap depends on the order: in r²SCAN+rVV10 and on the same k-points, another state, with opposed spins and no net moment, has a gap that is 0.12 eV wider."]}, "run_times": {"this_property": ["Our DFT code, r²SCAN+rVV10 single point with Bader charges (8 atoms, 288 k-points, spin-polarised): 7.3 min on 16 vCPUs (Intel Xeon)."]}}